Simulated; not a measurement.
{"formula": "HgCd2SeS2", "space_group": "Cmc2_1", "property": "Seebeck coefficient against doping and temperature", "of": {"carriers": "holes"}, "method": {"name": "Boltzmann equation at a constant relaxation time, on r²SCAN's bands with spin–orbit coupling and without rVV10", "program": "The DFT code and BoltzTraP2 26.3.1", "known_error": "In our tests on 18 doped crystals with gaps under 1 eV in r²SCAN, it missed 76 measured coefficients by 24 μV/K in the median, and nine in ten by under 100."}, "notes": ["BoltzTraP2 interpolated the bands from 118 k-points that symmetry leaves distinct, and misses further points near the edges by about 1 meV.", "Each mass is that of one parabolic band with as many holes and the same conductivity or Seebeck coefficient. Those are of the holes alone, and count the undoped crystal's own among them.", "The values without an axis are for grains of all orientations side by side.", "While one sign of carrier conducts, the coefficient depends on how the relaxation time changes with energy, and not on its length. The second set of values has scattering in proportion to the density of states, which in doped crystals missed measurements by more, nearly always falling short, and sometimes had the wrong sign.", "Doping only moves the Fermi level in the static crystal's bands, which is crude at 10²¹ per cm³. Phonon drag and polarons are left out, and whether the crystal can be so doped or so heated isn't calculated.", "The remaining notes are on the crystal's structure and ground state.", "Without spin–orbit coupling, a narrow gap in r²SCAN+rVV10 of a compound of Sb, Te, Hg or Tl can be too wide as well as too narrow."], "caution": "Some of these results are doubtful; see the notes after them.", "values": {"net_doping_per_cm3": [1e+18, 1e+19, 1e+20, 1e+21], "seebeck_coefficient_microvolt_per_K": {"300 K": [535, 340, 164, 62], "600 K": [648, 452, 262, 110], "900 K": [425, 511, 320, 145]}, "seebeck_coefficient_with_scattering_by_density_of_states_microvolt_per_K": {"300 K": [442, 254, 105, 33], "600 K": [537, 368, 185, 61], "900 K": [-512, 270, 241, 88]}, "seebeck_coefficient_by_axis_microvolt_per_K": {"a": {"300 K": [520, 327, 158, 59], "600 K": [637, 441, 252, 103], "900 K": [421, 499, 309, 135]}, "b": {"300 K": [542, 347, 166, 61], "600 K": [648, 451, 260, 108], "900 K": [436, 508, 316, 140]}, "c": {"300 K": [547, 351, 172, 68], "600 K": [662, 465, 275, 120], "900 K": [417, 526, 335, 159]}}, "conductivity_over_relaxation_time_1e18_per_ohm_m_s": {"300 K": [0.025, 0.25, 2.4, 22], "600 K": [0.023, 0.23, 2.3, 22], "900 K": [0.029, 0.22, 2.2, 20]}, "conductivity_over_relaxation_time_by_axis_1e18_per_ohm_m_s": {"a": {"300 K": [0.03, 0.29, 2.7, 22], "600 K": [0.025, 0.25, 2.4, 21], "900 K": [0.029, 0.22, 2.2, 20]}, "b": {"300 K": [0.025, 0.25, 2.5, 23], "600 K": [0.024, 0.24, 2.4, 22], "900 K": [0.029, 0.23, 2.2, 21]}, "c": {"300 K": [0.02, 0.2, 2.0, 21], "600 K": [0.02, 0.2, 2.1, 21], "900 K": [0.027, 0.21, 2.1, 21]}}, "undoped_seebeck_coefficient_microvolt_per_K": {"600 K": -571, "900 K": -373}, "undoped_seebeck_coefficient_with_scattering_by_density_of_states_microvolt_per_K": {"600 K": -672, "900 K": -436}, "undoped_seebeck_coefficient_by_axis_microvolt_per_K": {"a": {"600 K": -559, "900 K": -371}, "b": {"600 K": -560, "900 K": -366}, "c": {"600 K": -593, "900 K": -383}}, "undoped_conductivity_over_relaxation_time_1e18_per_ohm_m_s": {"600 K": 0.0014, "900 K": 0.039}, "undoped_conductivity_over_relaxation_time_by_axis_1e18_per_ohm_m_s": {"a": {"600 K": 0.0014, "900 K": 0.039}, "b": {"600 K": 0.0014, "900 K": 0.038}, "c": {"600 K": 0.0015, "900 K": 0.04}}, "undoped_carriers_of_each_sign_per_cm3": {"600 K": 5700000000000000.0, "900 K": 1.7e+17}, "fermi_level_below_the_valence_band_top_eV": {"300 K": [-0.09, -0.03, 0.05, 0.22], "600 K": [-0.24, -0.12, 0.01, 0.2], "900 K": [-0.42, -0.25, -0.06, 0.18]}, "conductivity_mass_in_electron_masses": {"300 K": [1.1, 1.1, 1.2, 1.3], "600 K": [1.2, 1.2, 1.2, 1.3], "900 K": [1.3, 1.3, 1.3, 1.4]}, "seebeck_mass_in_electron_masses": {"300 K": [1.4, 1.4, 1.5, 2.1], "600 K": [1.7, 1.7, 1.7, 2.0], "900 K": [1.8, 1.8, 1.8, 1.9]}, "highest_power_factor_over_relaxation_time_1e10_W_per_m_K2_s": {"300 K": 8.6, "600 K": 26, "900 K": 43}, "doping_at_that_power_factor_per_cm3": {"300 K": 1e+21, "600 K": 9e+20, "900 K": 1e+21}, "seebeck_coefficient_at_that_power_factor_microvolt_per_K": {"300 K": 62, "600 K": 115, "900 K": 148}, "with_a_coefficient_of_at_least_100_microvolt_per_K": {"highest_power_factor_over_relaxation_time_1e10_W_per_m_K2_s": {"300 K": 7.3}, "doping_at_that_power_factor_per_cm3": {"300 K": 3e+20}, "seebeck_coefficient_at_that_power_factor_microvolt_per_K": {"300 K": 100}}, "gap_of_these_bands_eV": 0.83}, "structure": {"cell": {"a": 12.623, "b": 7.278, "c": 6.87}, "sites": [["Hg", "4a", 0, 0.1774, 0], ["Cd", "8b", 0.1722, 0.3383, 0.4831], ["Se", "4a", 0, 0.1718, 0.6115], ["S", "8b", 0.1696, 0.3363, 0.114]], "relaxed_in": "r²SCAN+rVV10", "starting_structure": "a calculated one from the Alexandria database"}, "ground_state": {"method": "r²SCAN+rVV10", "program": "dft", "energy_above_hull_meV_per_atom": 29, "magnetic_order": "none"}, "notes_on_the_results": {"notes": ["The undoped crystal's own electrons and holes change the coefficient by 10 μV/K or more up to 10¹⁸ per cm³ at 900 K, and the second set's often at heavier doping and lower temperature too. Those values hang on the gap, and on giving electrons and holes the same relaxation time. r²SCAN usually makes a gap too narrow. HSE06 gives these bands a gap of 1.34 eV.", "The bands have a gap of 0.83 eV, against a gap of 0.86 eV without spin–orbit coupling.", "Within 0.3 eV of their top, the valence bands have maxima at Γ (one valley), at Γ (one valley, 0.03 eV lower) and at Γ (one valley, 0.16 eV lower).", "The undoped values hang on the gap, and the coefficient above all on the assumption that electrons and holes have the same relaxation time. At 600 K they hold only for a perfect crystal, since a real one's defects can outnumber so few carriers. At 300 K the gap is too wide for the sums to give them.", "The highest power factor is sought among the dopings of 10¹⁷ to 10²¹ per cm³ that give the coefficient the carriers' own sign, and leave the Fermi level within 0.5 eV of the gap. At 300 K it is still rising at one of those limits. At 300 K its coefficient is under 100 μV/K in size, so the carriers' own conduction of heat would leave a poor thermoelectric."]}, "run_times": {"this_property": ["r²SCAN single point, 2 runs (12 atoms): 14 s (36 k-points) and 27 s (120 k-points) on 4 vCPUs (AMD EPYC).", "r²SCAN single point with band energies (12 atoms, 72 k-points, bands at 84 k-points): 18 s on 16 vCPUs (AMD EPYC).", "r²SCAN single point with band energies (12 atoms, 72 k-points, bands at 4 k-points): 24 s on 4 vCPUs (AMD EPYC).", "r²SCAN+SOC single point with band energies, 4 runs (12 atoms, 72 k-points): from 29 s (bands at 21 k-points) to 53 s (bands at 62 k-points) on 16 vCPUs (AMD EPYC), summing to 2.5 min.", "BoltzTraP2, band interpolation and Boltzmann transport (12 atoms, 14 bands, 118 irreducible k-points): 7 s on 4 vCPUs (AMD EPYC).", "BoltzTraP2, band interpolation and search for valleys (12 atoms, 14 bands, 118 irreducible k-points): 6 s on 4 vCPUs (AMD EPYC).", "Together these used 51 vCPU-minutes."]}}